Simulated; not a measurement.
{"formula": "ZnSeO3", "space_group": "Pnma", "property": "band gap under pressure", "method": {"name": "r²SCAN, from cells of slightly less and more volume with the shape and atoms relaxed, at 0 K", "program": "dft", "known_error": "In our tests of r²SCAN on nine mostly stiff crystals without moments, the gap's dE/d ln V was on average 1.0 eV from the measured one and its dE/dP 7 meV per GPa, though a soft crystal's error per GPa can be many times that."}, "notes": ["The remaining notes are on the crystal's structure and ground state.", "A real form can lie above another if it is made at high pressure or temperature. DFT can also misrank two forms, as r²SCAN puts rutile above anatase, and hcp Co above bcc.", "The gap in r²SCAN is typically 20 to 30% too narrow, by our tests."], "caution": "Some of these results are doubtful; see the notes after them.", "structure": {"cell": {"a": 5.929, "b": 7.661, "c": 5.046}, "sites": [["Zn", "4a", 0, 0, 0], ["Se", "4c", 0.0271, 0.25, 0.484], ["O", "4c", 0.0743, 0.25, 0.8203], ["O", "8d", 0.1878, 0.0777, 0.3679]], "relaxed_in": "r²SCAN", "starting_structure": "a calculated one from the Materials Project"}, "values": {"gap_slope_with_pressure_meV_per_GPa": null, "gap_slope_with_log_volume_eV": null, "least_direct_gap_slope_with_log_volume_eV": null, "hydrostatic_bulk_modulus_GPa": 94.0}, "ground_state": {"method": "r²SCAN", "program": "dft", "energy_above_hull_meV_per_atom": 44, "band_gap_eV": 4.19, "magnetic_order": "none"}, "notes_on_the_results": {"notes": ["With 2% less and more volume (steps of 0.02 in ln V), and the shape and atoms relaxed, the pressure changes by +2.03 and −1.73 GPa, which is a bulk modulus of 94.0 GPa. Each 1% of volume changes a by 0.28%, b by 0.37% and c by 0.35%.", "The r²SCAN gap changes by +34 meV when squeezed and by −22 meV when stretched. Those make no single slope. The squeezed side alone gives a dE/d ln V of −1.70 eV and the stretched side −1.11, and neither counts as a result.", "The least direct gap changes by +28 meV when squeezed and by −16 meV when stretched. Those make no single slope. The squeezed side alone gives a dE/d ln V of −1.39 eV and the stretched side −0.79, and neither counts as a result.", "The remaining notes are on the crystal's structure and ground state.", "The crystal lies 44 meV per atom above another structure of this formula, a measured one (COD 9017370) in space group Pbca."]}, "run_times": {"this_property": ["r²SCAN relaxation in a fixed cell, 6 runs (20 atoms, 180 k-points): from 11 s (1 step) to 28 s (6 steps) on 16 vCPUs (AMD EPYC), summing to 2.1 min.", "r²SCAN single point with band energies, 3 runs (20 atoms, 54 k-points): from 8 s to 10 s (both of those: bands at 41 k-points) on 16 vCPUs (AMD EPYC), summing to 27 s.", "Together these used 41 vCPU-minutes."]}}